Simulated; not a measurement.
{"material": "amorphous Al₅₀Si₅₀ oxynitride with 38% N", "family": "silicate glasses and oxynitrides", "design": {"base": "Al", "second": "Si", "second_percent": 50, "third": null, "third_percent": 0, "fourth": null, "fourth_percent": 0, "nitrogen": 38}, "nominal_atomic_percent": {"Al": 20.24, "N": 22.62, "O": 36.9, "Si": 20.24}, "method": "One cell of this glass, which learned potentials quenched from the melt and DFT then relaxed. One cell's values scatter about the glass's. Springs kept the hot anions from pairing. So fast a quench leaves more disorder than a real glass has, and the composition may really crystallise or unmix. VASP then calculated the cells in r²SCAN+rVV10 at one k-point, without spin. A cell counts as relaxed if no force is over 0.15 eV/Å. A learned potential proposes how the ions follow a strain or a field, and directions in which it slides are pinned. That can leave one cell's modulus a fifth too high. The moduli are Voigt's averages, an upper bound. Neighbours are counted within 1.32 times the cation's usual distance to its three nearest anions, and their means are over the cations. The mean bond length averages each kind of bond's median. The formation energy is from the elements' crystals and molecules, whose runs had their own cutoff and k-meshes, with no correction. The electrons' responses are plain r²SCAN's. The spectrum is of independent electrons on a finer mesh, with the empty bands raised by HSE06's shift. Tauc's line is fitted where α is 30,000 to 200,000 per cm, and no gap is given where it ends well below the cells' lowest transitions. The index is at 633 nm, from ε∞ in a finite field, with that spectrum's dispersion.", "check_against_measurements": {"summary": "Against measurements on dense films and bulk glasses of oxides and oxynitrides, this method's mean error, and its root-mean-square error in a change, were: density 1% low and 5% (45 cases); Young's modulus 18% low and 21% (29 cases); index 1% high and 3% (34 cases); dielectric constant κ 3% low and 37% (76 cases); Tauc gap 13% low and 23% (31 cases, and 1 with no value). Over amorphous materials of all sorts, they were 1% high and 2% for 50 bond lengths, and 1% high and 13% for 53 coordination numbers. No formation energy or thermal conductivity was compared.", "properties": {"density": {"bar": "met", "least_change_taken_as_resolved": "12%"}, "Young's modulus": {"bar": "missed, with an error in a change of 21% (23% among films), against a bar of 11% and 64% for predicting no change", "least_change_taken_as_resolved": "26%"}, "refractive index": {"bar": "missed, with an error in a change of 4.1% among films, against a bar of 3.5% and 19% for predicting no change", "least_change_taken_as_resolved": "7%"}, "dielectric constant κ": {"bar": "missed, with an error in a change of 37% (45% among films), against a bar of 15% and 90% for predicting no change", "least_change_taken_as_resolved": "57%"}, "Tauc gap": {"bar": "missed, with an error in a change of 23%, against a bar of 9% and 39% for predicting no change", "least_change_taken_as_resolved": "26%"}, "mean bond length": {"bar": "missed, with an error in a change of 2.7% among films, against a bar of 2% and 22% for predicting no change", "least_change_taken_as_resolved": "4%"}, "mean coordination number": {"bar": "missed, with an error in a change of 13% (15% among films), against a bar of 10% and 69% for predicting no change", "least_change_taken_as_resolved": "17%"}}}, "atoms_in_the_cell": {"Al": 20, "N": 22, "O": 37, "Si": 20}, "density_g_per_cm3": 3.001, "youngs_modulus_gpa": 180.803, "mean_coordination": 4.1, "mean_bond_length_angstrom": 1.762, "formation_energy_ev_per_atom": -2.307, "bulk_modulus_gpa": 129.8, "shear_modulus_gpa": 71.303, "failures": [], "structure_from_the_learned_potential": {"cubic_cell_side_angstrom": 10.346, "positions_angstrom": {"Al": [[4.204, 7.031, 3.903], [2.002, 9.279, 5.118], [1.968, 6.661, 1.914], [4.676, 4.059, 8.128], [7.997, 9.021, 9.701], [0.412, 8.993, 2.767], [5.359, 4.761, 2.398], [0.764, 1.946, 7.689], [0.659, 8.164, 9.956], [7.356, 3.104, 4.174], [3.506, 9.457, 2.134], [1.471, 0.573, 0.584], [6.765, 7.72, 7.535], [6.52, 9.902, 1.472], [2.102, 2.215, 4.45], [8.059, 3.64, 1.434], [8.409, 2.129, 6.55], [9.141, 9.467, 6.708], [7.585, 6.861, 1.692], [1.014, 3.906, 2.602]], "N": [[5.471, 2.688, 4.26], [9.538, 10.341, 3.231], [1.25, 9.774, 9.538], [3.995, 9.891, 8.84], [8.086, 9.086, 5.19], [7.608, 2.47, 0.114], [7.898, 5.686, 0.191], [3.11, 1.456, 0.353], [2.896, 3.546, 5.466], [4.595, 5.31, 3.947], [6.18, 7.729, 9.349], [6.67, 0.249, 3.111], [8.057, 3.786, 5.814], [6.4, 0.079, 9.975], [1.732, 7.22, 8.734], [2.416, 1.245, 7.924], [5.018, 2.345, 8.791], [1.686, 6.133, 6.118], [0.331, 5.184, 9.575], [10.266, 2.439, 9.291], [0.897, 8.098, 4.276], [1.274, 5.566, 3.217]], "O": [[0.405, 2.621, 3.79], [2.696, 5.994, 0.445], [5.117, 4.401, 6.51], [2.788, 4.661, 8.212], [5.439, 5.143, 9.201], [2.151, 8.949, 6.905], [0.285, 1.588, 1.407], [9.051, 0.065, 9.963], [10.192, 8.107, 6.938], [5.809, 6.284, 1.385], [8.617, 5.654, 7.856], [2.607, 2.819, 2.82], [7.89, 9.031, 7.876], [4.88, 9.103, 1.04], [0.712, 3.518, 6.87], [3.324, 7.683, 2.524], [5.816, 7.987, 4.318], [0.617, 7.761, 1.374], [4.095, 0.445, 3.076], [7.659, 8.56, 1.157], [7.893, 1.379, 5.05], [1.809, 9.891, 2.024], [9.794, 0.894, 6.886], [7.054, 4.345, 2.705], [5.306, 8.276, 6.857], [7.732, 1.672, 8.188], [5.232, 0.199, 5.399], [3.595, 8.458, 4.906], [9.335, 7.629, 9.56], [7.354, 6.653, 6.032], [1.94, 0.601, 4.927], [9.835, 4.0, 1.399], [9.637, 5.893, 5.196], [8.45, 2.429, 2.802], [4.539, 3.702, 1.274], [1.801, 3.685, 0.776], [8.006, 6.954, 3.343]], "Si": [[5.21, 9.183, 9.724], [3.699, 1.303, 9.073], [8.059, 0.034, 4.087], [1.298, 7.465, 7.155], [9.159, 5.985, 9.369], [6.468, 1.731, 9.398], [2.362, 9.896, 8.29], [5.032, 8.975, 5.488], [0.752, 6.416, 4.599], [0.331, 3.673, 0.006], [8.845, 1.605, 9.606], [7.453, 7.636, 4.661], [5.339, 1.013, 3.935], [4.53, 3.974, 5.047], [6.217, 6.157, 10.102], [8.516, 5.334, 6.223], [9.855, 1.586, 2.816], [1.997, 4.459, 6.575], [1.987, 5.718, 9.372], [3.206, 2.838, 1.296]]}}, "structure_relaxed_by_dft": {"cubic_cell_side_angstrom": 10.346, "positions_angstrom": {"Al": [[4.206, 7.031, 3.898], [2.007, 9.278, 5.118], [1.963, 6.666, 1.916], [4.673, 4.067, 8.126], [7.999, 9.023, 9.704], [0.411, 8.995, 2.76], [5.36, 4.775, 2.39], [0.768, 1.945, 7.678], [0.657, 8.168, 9.956], [7.353, 3.097, 4.183], [3.504, 9.451, 2.14], [1.471, 0.582, 0.574], [6.768, 7.711, 7.538], [6.514, 9.907, 1.469], [2.102, 2.215, 4.449], [8.061, 3.625, 1.454], [8.407, 2.123, 6.554], [9.142, 9.463, 6.715], [7.592, 6.866, 1.695], [1.009, 3.903, 2.597]], "N": [[5.469, 2.682, 4.272], [9.535, 10.335, 3.222], [1.253, 9.778, 9.529], [3.998, 9.896, 8.829], [8.089, 9.083, 5.19], [7.62, 2.468, 0.117], [7.894, 5.691, 0.194], [3.112, 1.467, 0.344], [2.9, 3.541, 5.464], [4.598, 5.309, 3.943], [6.185, 7.733, 9.351], [6.667, 0.251, 3.112], [8.054, 3.779, 5.821], [6.402, 0.082, 9.975], [1.731, 7.219, 8.737], [2.427, 1.248, 7.912], [5.025, 2.352, 8.785], [1.692, 6.132, 6.117], [0.32, 5.182, 9.57], [10.282, 2.428, 9.29], [0.899, 8.099, 4.272], [1.261, 5.569, 3.211]], "O": [[0.409, 2.626, 3.798], [2.69, 5.999, 0.449], [5.113, 4.416, 6.508], [2.79, 4.657, 8.218], [5.436, 5.15, 9.202], [2.147, 8.949, 6.902], [0.292, 1.595, 1.41], [9.058, 0.058, 9.975], [10.189, 8.104, 6.944], [5.811, 6.293, 1.388], [8.592, 5.666, 7.862], [2.604, 2.816, 2.817], [7.889, 9.027, 7.882], [4.869, 9.115, 1.034], [0.712, 3.523, 6.876], [3.324, 7.68, 2.519], [5.82, 7.973, 4.318], [0.61, 7.763, 1.373], [4.088, 0.441, 3.082], [7.656, 8.563, 1.156], [7.892, 1.373, 5.055], [1.809, 9.89, 2.007], [9.791, 0.889, 6.895], [7.045, 4.336, 2.707], [5.307, 8.257, 6.857], [7.74, 1.681, 8.191], [5.237, 0.189, 5.405], [3.597, 8.454, 4.901], [9.336, 7.634, 9.561], [7.356, 6.648, 6.031], [1.927, 0.599, 4.917], [9.831, 3.999, 1.401], [9.642, 5.891, 5.21], [8.459, 2.434, 2.822], [4.544, 3.705, 1.278], [1.802, 3.696, 0.773], [8.013, 6.936, 3.347]], "Si": [[5.21, 9.186, 9.717], [3.706, 1.312, 9.068], [8.057, 0.033, 4.086], [1.295, 7.46, 7.159], [9.153, 5.99, 9.372], [6.474, 1.737, 9.399], [2.367, 9.901, 8.282], [5.036, 8.964, 5.491], [0.753, 6.419, 4.595], [0.328, 3.674, 0.003], [8.861, 1.6, 9.616], [7.462, 7.633, 4.661], [5.336, 1.01, 3.942], [4.532, 3.978, 5.042], [6.215, 6.162, 10.103], [8.511, 5.327, 6.227], [9.864, 1.583, 2.825], [2.0, 4.46, 6.569], [1.982, 5.717, 9.374], [3.206, 2.843, 1.293]]}}, "run_times": ["melt and quench on the learned potential PET-MAD-S 1.6 (with VASP's single points, to correct its pressure), 6 runs (99 to 101 atoms): 5,955 to 6,715 s each on 4 vCPUs (AMD EPYC).", "r²SCAN+rVV10 relaxation in VASP, 6 runs (99 to 101 atoms): 149 to 371 s each on 16 vCPUs (AMD EPYC, Intel Xeon).", "r²SCAN response to a field in VASP, 4 runs (99 to 101 atoms): 390 to 828 s each on 16 vCPUs (AMD EPYC, Intel Xeon).", "r²SCAN+rVV10 force constants in VASP, 4 runs (99 to 101 atoms): 306 to 423 s each on 16 vCPUs (AMD EPYC, Intel Xeon).", "r²SCAN+rVV10 elastic constants in VASP, 6 runs (99 to 101 atoms): 430 to 1,386 s each on 16 vCPUs (AMD EPYC, Intel Xeon).", "HSE06 levels in VASP, 4 runs (99 to 101 atoms): 88 to 123 s each on 16 vCPUs (AMD EPYC).", "r²SCAN optical spectrum in VASP, 4 runs (99 to 101 atoms): 308 to 731 s each on 16 vCPUs (AMD EPYC, Intel Xeon)."]}